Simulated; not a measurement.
{"formula": "Sc2FeGa", "space_group": "P4/mmm", "property": "magnetic ordering temperature, exchange couplings and magnons", "method": {"name": "r²SCAN linear response, with a classical Monte Carlo", "program": "The DFT code and UppASD 6.0.2"}, "notes": ["The spins are turned slightly, with all the electrons free to relax, and the energy is mapped on E = −Σ J e·e over pairs of unit vectors, so a positive J favours parallel spins.", "The Curie–Weiss temperature is much rougher than an ordering temperature, and can have the wrong sign where couplings compete.", "A coupling's neighbours are the number of such pairs that an atom of its first site has, on average.", "The remaining notes are on the crystal's structure and ground state.", "r²SCAN puts the magnetic metals Cr, Fe and Co too low in energy beside many of their compounds, so one that has been made can seem unstable, most of all where that element is among its competing phases.", "r²SCAN can give a metal moments that are too large, or that the real one lacks, and can choose the wrong order."], "caution": "Some of these results are doubtful; see the notes after them.", "values": {"neel_temperature_K": 871, "mean_field_temperature_K": 1260, "curie_weiss_temperature_K": 1160, "model_keeps_the_order": true, "magnon_bandwidth_meV": 737, "fastest_magnon_speed_km_per_s": 41, "slowest_magnon_speed_km_per_s": 23, "mean_spins_with_what_they_induce_μB": {"Fe": 1.34}, "chief_couplings": [{"pair": "Fe–Fe", "distance_Å": 3.26, "neighbours": 4, "spins": "parallel", "J_meV": 58.0}, {"pair": "Fe–Fe", "distance_Å": 4.6, "neighbours": 4, "spins": "parallel", "J_meV": 9.1}, {"pair": "Fe–Fe", "distance_Å": 6.51, "neighbours": 4, "spins": "parallel", "J_meV": 8.3}, {"pair": "Fe–Fe", "distance_Å": 6.69, "neighbours": 2, "spins": "opposed", "J_meV": -15.2}]}, "structure": {"cell": {"a": 3.256, "c": 6.688}, "sites": [["Sc", "2g", 0, 0, 0.2335], ["Fe", "1c", 0.5, 0.5, 0], ["Ga", "1d", 0.5, 0.5, 0.5]], "relaxed_in": "r²SCAN", "starting_structure": "a calculated one from the Alexandria database"}, "ground_state": {"method": "r²SCAN", "program": "dft", "energy_above_hull_meV_per_atom": 123, "magnetic_order": "antiferromagnetic"}, "notes_on_the_results": {"notes": ["In this calculation it is a metal. The moment on Sc (0.41 μB) counts as induced, and not as a spin. Induced moments are by Hirshfeld's partitioning.", "All of one atom's couplings add up to: Fe +325 meV. In such a sum each counts as positive where it favours this order. The model fades them out between 12 and 24 Å, and each sum is of the faded ones, though the chief couplings are given whole. In the model, parallel spins lie 12 meV per spin above this order, with the structure held.", "In the model this order is stable against every small turn, so no spiral, canting or other order lies lower.", "The magnons are from linear spin-wave theory without anisotropy. The higher magnons would be broadened by the electrons' spin flips.", "The response is on a k-mesh of 648 points, with a smearing of 0.1 eV.", "A metal's distant couplings converge slowly. In our test on 142 metals of up to 16 atoms, by the force theorem, a k-mesh 1.5 times as fine, with the couplings faded out by 36 Å, changed the mean-field temperature by a median 1%. It changed those stiffnesses and magnon speeds that we would give as values by a median 3%, and one in ten by over 14%, and it reversed the order's stability against small turns in 9 of the metals.", "The remaining notes are on the crystal's structure and ground state.", "Against the structure on which the magnetic orders were first compared, the lowest one's relaxation strains the crystal by up to 2.7%."]}, "run_times": {"this_property": ["r²SCAN single point (8 atoms, 98 k-points, spin-polarised, light settings): 6 s on 4 vCPUs (AMD EPYC).", "r²SCAN single point with exchange couplings (8 atoms, 648 k-points, spin-polarised): 7.5 min on 4 vCPUs (Intel Xeon).", "UppASD, classical Heisenberg Monte Carlo temperature scan with the model's ground state and spin waves (2 spins and 838 couplings per cell, supercells of some thousands of spins): 13 min on 2 vCPUs (AMD EPYC).", "Together these used 56 vCPU-minutes."]}}